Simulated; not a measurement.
{"formula": "BP", "space_group": "F-43m", "property": "relaxed structure and ground state", "method": {"name": "vdW-DF3-opt2", "program": "VASP 6.6.1", "in_general": "The crystal is relaxed with density functional theory in VASP, a plane-wave PAW code, using vdW-DF3-opt2, a nonlocal van der Waals functional, with spin. DFT starts from a learned potential's guess (PET-MAD or PET-OMat) where that lies near the starting structure, and from the starting structure too where the guess goes far. A few collinear magnetic orders are tried wherever a moment survives, and the relaxation keeps the starting symmetry unless such an order lowers it. All this is at 0 K, for perfectly ordered crystals, without zero-point energy, spin–orbit coupling or a Hubbard U. VASP gives the energies, forces and stresses, and our own optimiser moves the atoms and the cell, with the stress corrected for the finite cutoff."}, "values": {"volume_Å3_per_atom": 11.67, "density_g_per_cm3": 2.97, "formation_energy_eV_per_atom": -0.448, "band_gap_eV": 1.27, "least_direct_gap_eV": 3.44, "magnetic_order": "none"}, "structure": {"cell": {"a": 4.537}, "sites": [["B", "4a", 0, 0, 0], ["P", "4c", 0.25, 0.25, 0.25]], "relaxed_in": "vdW-DF3-opt2", "starting_structure": "a measured one from the Crystallography Open Database", "before_relaxation": {"space_group": "F-43m", "cell": {"a": 4.55}, "sites": [["B", "4a", 0, 0, 0], ["P", "4c", 0.25, 0.25, 0.25]]}}, "measured": ["Measured at an unlisted temperature: a = 4.538 Å (Wyckoff, Crystal Structures, volume 1, 1963; COD 9008835). The relaxed volume is 0.1% smaller.", "The calculation began from the structure of COD 1541726 (Nature (London) 179, 1075, 1957)."], "notes_on_the_results": {"notes": ["Relaxed BP: space group F-43m, 2 atoms in the primitive cell, 11.67 Å³ per atom, 2.97 g/cm³", "Neighbours: B has 4 P at 1.96 Å. P has 4 B at 1.96 Å.", "Formation energy: −0.448 eV per atom, from α-rhombohedral B (space group R-3m) and black P (space group Cmce; measured enthalpies start from red P or else from white P, which lies higher).", "Magnetism: no moments survive from a start with parallel spins.", "Band gap (vdW-DF3-opt2): 1.27 eV, indirect, from Γ to a point near k = (0.82, 0, 0). The least direct gap is 3.44 eV, at Γ. Here k is in the reciprocal axes of the conventional cell."]}, "run_times": {"this_calculation": ["VASP, vdW-DF3-opt2 single point, 2 runs (2 atoms): 5 s (6×6×6 k-mesh, spin-polarised, light settings) and 5 s (9×9×9 k-mesh) on 16 vCPUs (AMD EPYC).", "The learned potential PET-OMat, finite-difference Hessian to precondition DFT's relaxation (2 atoms): 8 s on 4 vCPUs (AMD EPYC).", "VASP, vdW-DF3-opt2 relaxation (2 atoms, 6×6×6 k-mesh, 3 steps): 14 s on 16 vCPUs (Intel Xeon).", "VASP, vdW-DF3-opt2 single point with band energies (2 atoms, 7×7×7 k-mesh, bands at 116 k-points): 12 s on 16 vCPUs (AMD EPYC).", "Together these used 10 vCPU-minutes."]}}